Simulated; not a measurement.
{"formula": "Sr2SnO4", "space_group": "Pbam", "property": "phonon spectrum", "method": {"name": "harmonic phonons by finite displacements in r²SCAN", "program": "The DFT code for the forces and phonopy 4.13 for the interpolation, with our own scripts for the force constants and sums", "known_error": "In our tests of r²SCAN on insulators without moments, the highest optical frequency at Γ, without any longitudinal shift, was typically 1.3% from the measured one (91 crystals) and the entropy at 298 K 1.2% (62), with nine in ten within about 6 and 4%, but one soft polar mode was 30% too low."}, "notes": ["The force constants are from frozen waves at 8 distinct wavevectors, on a superlattice that is at least 6 Å across.", "The LO–TO splitting is from Born charges and ε∞ found by perturbation theory with r²SCAN.", "The optical frequencies at Γ are without the shift of the longitudinal modes.", "On a superlattice under 10 Å across the displacements may be off by 5% or more, since it has few of the long waves on which they rest.", "The sums over the modes are given whether or not the crystal survives to each temperature, and leave out anharmonicity and thermal expansion.", "An instability between the calculated wavevectors could be missed, as could a weak one to a uniform strain.", "The Debye temperature is that of a Debye spectrum with the same mean frequency, and can lie far from the usual one, which rests on the sound waves.", "The dispersion's lines are in the reciprocal axes of the conventional cell, and run from Γ up to the wave that doubles the primitive cell. A point with * is interpolated, which is least sure for the lowest branches, and can make a real mode imaginary. At ζ = 0 the longitudinal modes have their shift for that direction. On a superlattice under 10 Å across, a low mode with * can be off by half or more, as one was in our test of HfVGe.", "Wavevectors q are in the reciprocal axes of the conventional cell.", "The values leave out spin–orbit coupling.", "The remaining notes are on the crystal's structure and ground state.", "The gap in r²SCAN is typically 20 to 30% too narrow, by our tests."], "values": {"has_imaginary_modes": false, "highest_frequency_cm-1": 634, "optical_frequencies_at_gamma_cm-1": [92, 96, 100, 107, 113, 124, 124, 126, 148, 157, 159, 178, 190, 220, 232, 248, 263, 273, 274, 281, 283, 349, 349, 361, 363, 364, 374, 381, 384, 385, 436, 441, 445, 446, 500, 555, 577, 598, 604], "highest_longitudinal_frequency_at_gamma_cm-1": 634, "frequencies_at_zone_boundary_cm-1": {"q = (0, 1/2, 0)": [54, 54, 54, 54, 86, 86, 117, 117, 125, 125, 133, 133, 152, 152, 198, 198, 236, 236, 255, 255, 272, 272, 284, 284, 358, 358, 364, 364, 365, 365, 385, 385, 430, 430, 452, 452, 477, 477, 583, 583, 624, 624], "q = (1/2, 0, 0)": [70, 70, 76, 76, 104, 104, 110, 110, 122, 122, 129, 129, 150, 150, 194, 194, 216, 216, 251, 251, 273, 273, 280, 280, 356, 356, 364, 364, 383, 383, 387, 387, 407, 407, 458, 458, 532, 532, 580, 580, 589, 589], "q = (1/2, 1/2, 0)": [70, 70, 87, 87, 91, 91, 111, 111, 122, 122, 125, 125, 159, 159, 200, 200, 205, 205, 251, 251, 274, 274, 280, 280, 355, 355, 364, 364, 385, 385, 387, 387, 406, 406, 472, 472, 504, 504, 586, 586, 594, 594], "q = (0, 0, 1/2)": [78, 110, 116, 121, 124, 129, 136, 141, 154, 174, 179, 179, 185, 198, 212, 232, 250, 251, 253, 265, 278, 290, 296, 304, 343, 345, 346, 351, 368, 384, 411, 413, 414, 418, 470, 484, 485, 485, 541, 550, 552, 559], "q = (0, 1/2, 1/2)": [92, 92, 125, 125, 126, 126, 137, 137, 169, 169, 177, 177, 182, 182, 236, 236, 240, 240, 261, 261, 286, 286, 297, 297, 346, 346, 357, 357, 374, 374, 399, 399, 422, 422, 479, 479, 485, 485, 543, 543, 558, 558], "q = (1/2, 0, 1/2)": [97, 97, 124, 124, 131, 131, 150, 150, 159, 159, 165, 165, 191, 191, 226, 226, 246, 246, 269, 269, 292, 292, 300, 300, 356, 356, 363, 363, 373, 373, 401, 401, 422, 422, 450, 450, 494, 494, 542, 542, 556, 556], "q = (1/2, 1/2, 1/2)": [97, 97, 121, 121, 129, 129, 149, 149, 161, 161, 164, 164, 198, 198, 222, 222, 246, 246, 270, 270, 292, 292, 303, 303, 356, 356, 368, 368, 374, 374, 394, 394, 418, 418, 453, 453, 494, 494, 548, 548, 551, 551]}, "dispersion_cm-1": {"(ζ, 0, 0)": {"ζ = 0": [0, 0, 0, 92, 96, 100, 107, 113, 124, 124, 126, 151, 157, 159, 178, 211, 220, 232, 248, 263, 273, 274, 281, 283, 349, 350, 363, 364, 374, 381, 384, 385, 421, 441, 445, 446, 500, 554, 555, 577, 598, 611], "ζ = 1/4*": [37, 45, 77, 88, 90, 98, 102, 116, 122, 123, 123, 141, 153, 168, 172, 211, 215, 226, 247, 259, 272, 274, 280, 282, 352, 356, 363, 364, 372, 385, 386, 386, 415, 420, 449, 458, 511, 548, 563, 579, 594, 603], "ζ = 1/2": [70, 70, 76, 76, 104, 104, 110, 110, 122, 122, 129, 129, 150, 150, 194, 194, 216, 216, 251, 251, 273, 273, 280, 280, 356, 356, 364, 364, 383, 383, 387, 387, 407, 407, 458, 458, 532, 532, 580, 580, 589, 589]}, "(0, ζ, 0)": {"ζ = 0": [0, 0, 0, 92, 96, 100, 112, 113, 124, 124, 126, 148, 157, 159, 190, 202, 220, 246, 248, 263, 273, 274, 281, 283, 349, 361, 363, 363, 364, 374, 384, 385, 436, 437, 441, 445, 458, 500, 577, 598, 604, 634], "ζ = 1/4*": [27, 28, 44, 76, 80, 108, 118, 122, 123, 125, 126, 131, 149, 167, 190, 202, 226, 243, 250, 261, 272, 273, 282, 283, 352, 362, 362, 363, 364, 371, 384, 385, 431, 433, 448, 452, 460, 493, 578, 590, 613, 631], "ζ = 1/2": [54, 54, 54, 54, 86, 86, 117, 117, 125, 125, 133, 133, 152, 152, 198, 198, 236, 236, 255, 255, 272, 272, 284, 284, 358, 358, 364, 364, 365, 365, 385, 385, 430, 430, 452, 452, 477, 477, 583, 583, 624, 624]}, "(0, 0, ζ)": {"ζ = 0": [0, 0, 0, 92, 96, 100, 107, 113, 124, 126, 126, 148, 157, 159, 178, 190, 220, 232, 248, 263, 273, 274, 283, 349, 349, 361, 363, 364, 374, 379, 381, 384, 436, 441, 445, 446, 500, 534, 555, 577, 598, 604], "ζ = 1/4*": [67, 71, 100, 113, 118, 119, 121, 138, 155, 160, 162, 174, 174, 187, 191, 202, 212, 215, 266, 278, 278, 293, 298, 306, 332, 360, 363, 364, 378, 384, 392, 400, 417, 420, 458, 472, 486, 506, 553, 563, 575, 578], "ζ = 1/2": [78, 110, 116, 121, 124, 129, 136, 141, 154, 174, 179, 179, 185, 198, 212, 232, 250, 251, 253, 265, 278, 290, 296, 304, 343, 345, 346, 351, 368, 384, 411, 413, 414, 418, 470, 484, 485, 485, 541, 550, 552, 559]}}, "density_of_states": {"bin_width_cm-1": 40, "percent_of_modes": [0, 3, 9, 14, 10, 6, 6, 8, 6, 13, 6, 5, 5, 4, 6, 0]}, "mean_frequency_cm-1": 294, "mean_frequency_by_element_cm-1": {"Sr": 156, "Sn": 194, "O": 389}, "debye_temperature_of_the_mean_frequency_K": 565, "widest_gap_cm-1": 0, "zero_point_energy_meV_per_atom": 54.8, "vibrational_free_energy_meV_per_atom": {"50 K": 55, "100 K": 53, "200 K": 42, "298 K": 23, "600 K": -74, "1000 K": -260}, "vibrational_entropy_J_per_K_mol_atoms": {"50 K": 1.4, "100 K": 5.7, "200 K": 14.9, "298 K": 22.5, "600 K": 38.1, "1000 K": 50.5}, "isochoric_heat_capacity_J_per_K_mol_atoms": {"50 K": 3.4, "100 K": 9.3, "200 K": 17.2, "298 K": 20.6, "600 K": 23.7, "1000 K": 24.5}, "isochoric_specific_heat_at_298_K_J_per_g_K": 0.404, "mean_on_site_force_constant_N_per_m": {"Sr": 147, "Sn": 359, "O": 155}, "rms_displacement_along_one_axis_at_298_K_Å": {"Sr": 0.076, "Sn": 0.063, "O": 0.08}, "rms_displacement_along_one_axis_at_0_K_Å": {"Sr": 0.038, "Sn": 0.031, "O": 0.056}, "rms_displacement_by_axis_at_298_K_Å": {"Sr": {"a": 0.072, "b": 0.085, "c": 0.07}, "Sn": {"a": 0.067, "b": 0.06, "c": 0.061}, "O": {"a": 0.08, "b": 0.08, "c": 0.079}}}, "structure": {"cell": {"a": 6.088, "b": 10.101, "c": 3.371}, "sites": [["Sr", "4g", 0.0705, 0.3199, 0], ["Sn", "2b", 0, 0, 0.5], ["O", "4g", 0.2133, 0.0499, 0], ["O", "4h", 0.1289, 0.8154, 0.5]], "relaxed_in": "r²SCAN", "starting_structure": "a calculated one from the Alexandria database"}, "ground_state": {"method": "r²SCAN", "program": "dft", "energy_above_hull_meV_per_atom": 36, "magnetic_order": "none"}, "notes_on_the_results": {"notes": ["The zone's boundary is listed only where a wave doubles the cell. The softest mode there has 50% of its kinetic energy on Sr, 35% on Sn and 15% on O, and moves the atoms mostly along c.", "The spectrum has no gap wider than 6 cm⁻¹.", "The remaining notes are on the crystal's structure and ground state.", "The crystal lies 36 meV per atom above another structure of this formula, one from the Materials Project in space group P4_2/ncm."]}, "run_times": {"this_property": ["r²SCAN single point, 17 runs (14 atoms, 96 k-points): 18 to 26 s each on 4 vCPUs (AMD EPYC), summing to 7.1 min.", "r²SCAN single point, 46 runs (28 atoms, 48 k-points): 8 to 19 s each on 16 vCPUs (AMD EPYC), summing to 11 min.", "r²SCAN DFPT permittivity and Born charges with their ground state (14 atoms, 48 k-points, further k-points of its own for the field's response): 15 s on 16 vCPUs (AMD EPYC).", "phonopy, phonon spectrum and thermal properties from given force constants (14 atoms): 3 s on 4 vCPUs (AMD EPYC).", "phonopy, phonon density of states from given force constants (14 atoms): 2 s on 4 vCPUs (AMD EPYC).", "phonopy, phonon dispersion from given force constants (14 atoms): 1 s on 4 vCPUs (AMD EPYC).", "Together these used 3.4 vCPU-hours."]}}